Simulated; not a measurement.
{"formula": "Ba2Ir4GaGe4", "space_group": "Cmcm", "property": "relaxed structure and formation energy", "method": {"name": "r²SCAN", "program": "our DFT code", "known_error": "On alloys and other crystals with few anions or none in our tests, it missed measured formation enthalpies by 0.05 eV per atom and volumes by 1.5% on average. Its competing phases and elements may have used any of our builds. Put on one zero, their energies agreed within 0.13 meV per atom in nine of ten, but about one magnetic run in fifty ended in another state."}, "notes": ["A learned potential took the relaxation's first steps, and DFT finished it. No distortion of lower symmetry was looked for, except any that an order of spins or orbitals brings, so the crystal may be unstable against one.", "The values with spin–orbit coupling rest on a further run, with no atom moved. All the others leave it out. In our tests on six compounds, our DFT code and VASP differed by 0.01 eV per atom on average in the coupling's effect on the formation energy.", "The hull is built from a list of measured and predicted phases of these elements, in the same method. Most of those were relaxed by a learned potential and then loosely by DFT, which in a few left the potential's cell as it was.", "In our tests the cohesive energies of 22 transition metals missed by 0.4 eV per atom on average, and a compound carries its elements' errors in proportion.", "The states at the Fermi level are averaged over about 0.1 eV.", "A label such as Ir1 counts that element's sites, in the structure's order.", "The formation energy is relative to bcc Ba, fcc Ir, α-Ga and diamond Ge.", "Our list of phases has no other structure of this formula, so none was compared."], "structure": {"cell": {"a": 11.287, "b": 6.917, "c": 11.57}, "sites": [["Ba", "8e", 0.2005, 0, 0], ["Ir", "8f", 0, 0.3068, 0.1336], ["Ir", "8g", 0.1235, 0.6446, 0.25], ["Ga", "4c", 0, 0.9782, 0.25], ["Ge", "8f", 0, 0.3427, 0.5733], ["Ge", "8g", 0.1888, 0.2993, 0.25]], "relaxed_in": "r²SCAN", "before_relaxation": {"source": "a guess, made by putting other elements into another crystal's structure, and relaxing or resizing it with learned potentials", "space_group": "Cmcm", "cell": {"a": 11.288, "b": 6.903, "c": 11.612}, "sites": [["Ba", "8e", 0.2016, 0, 0], ["Ir", "8f", 0, 0.307, 0.1344], ["Ir", "8g", 0.1225, 0.6437, 0.25], ["Ga", "4c", 0, 0.9798, 0.25], ["Ge", "8f", 0, 0.3428, 0.5722], ["Ge", "8g", 0.1894, 0.3001, 0.25]]}}, "values": {"formation_energy_eV_per_atom": -0.663, "energy_above_hull_meV_per_atom": 5, "cohesive_energy_eV_per_atom": 5.29, "band_gap_eV": 0.0, "states_at_fermi_level_per_eV_per_atom": 0.32, "unenhanced_sommerfeld_coefficient_mJ_per_K2_per_mol_of_atoms": 0.75, "density_g_per_cm3": 10.32, "volume_Å3_per_atom": 20.53, "magnetic_order": "none", "formation_energy_with_spin_orbit_eV_per_atom": -0.648, "band_gap_with_spin_orbit_eV": 0.0, "states_at_fermi_level_with_spin_orbit_per_eV_per_atom": 0.36, "dimensions_of_bonding": 3, "is_polar": false, "nearest_neighbours_Å": {"Ir–Ge": 2.37, "Ir–Ga": 2.64, "Ba–Ge": 3.39}, "neighbours": {"Ba": "8 Ge at 3.39 to 3.65 Å, 4 Ir (2 at 3.47 and 2 at 3.65 Å), 2 Ba at 3.63 Å and 2 Ga at 3.68 Å", "Ir1": "4 Ge (1 at 2.41 and 3 at 2.52 Å), 1 Ga at 2.64 Å, 3 Ir (1 at 2.69 and 2 at 3.04 Å) and 2 Ba at 3.47 Å", "Ir2": "4 Ge (1 at 2.37, 2 at 2.48 and 1 at 2.50 Å), 1 Ga at 2.70 Å, 3 Ir (1 at 2.79 and 2 at 3.04 Å) and 2 Ba at 3.65 Å", "Ga": "4 Ir (2 at 2.64 and 2 at 2.70 Å), 4 Ge (2 at 3.02 and 2 at 3.08 Å) and 4 Ba at 3.68 Å", "Ge1": "4 Ir (1 at 2.41, 2 at 2.48 and 1 at 2.52 Å), 1 Ge at 2.76 Å, 1 Ga at 3.02 Å and 4 Ba (2 at 3.39 and 2 at 3.65 Å)", "Ge2": "4 Ir (1 at 2.37, 1 at 2.50 and 2 at 2.52 Å), 1 Ga at 3.08 Å and 4 Ba (2 at 3.44 and 2 at 3.56 Å)"}, "lowest_mixture_of_other_formulas": [{"formula": "BaIr2Ge2", "space_group": "P2_1/c", "share_of_atoms": 0.795, "formation_energy_eV_per_atom": -0.701, "structure_is_by_analogy": true}, {"formula": "IrGa2", "space_group": "Cmcm", "share_of_atoms": 0.136, "formation_energy_eV_per_atom": -0.499, "structure_is_from": "the Materials Project"}, {"formula": "BaGe2", "space_group": "Pnma", "share_of_atoms": 0.068, "formation_energy_eV_per_atom": -0.631, "structure_is_from": "the Materials Project"}], "energy_above_that_mixture_meV_per_atom": 5}, "notes_on_the_results": {"notes": ["The relaxed crystal is itself among the listed phases, one built by analogy with a form of Ba₂MgIr₄Ge₄.", "No lower state came from starting with parallel spins."]}, "run_times": {"relaxation_and_ground_state": ["The learned potential PET-MAD, first guess at the structure, which DFT may not use (22 atoms): 11 s on 4 vCPUs (AMD EPYC).", "Our DFT code, r²SCAN single point (22 atoms, 24 k-points, spin-polarised): 40 s on 4 vCPUs (Intel Xeon).", "Our DFT code, r²SCAN single point, 4 runs (22 atoms): from 7 s (96 k-points, light settings) to 23 s (180 k-points) on 16 vCPUs, summing to 71 s.", "Our DFT code, r²SCAN relaxation (22 atoms, 108 k-points, 6 steps): 20 s on 16 vCPUs (AMD EPYC).", "Our DFT code, r²SCAN single point with band energies (22 atoms, 108 k-points, bands at 109 k-points): 35 s on 16 vCPUs (Intel Xeon).", "Our DFT code, r²SCAN single point with density of states (22 atoms, 63 k-points, 504-point k-mesh for the density of states): 40 s on 16 vCPUs (Intel Xeon).", "Our DFT code, r²SCAN+SOC single point with density of states (22 atoms, 63 k-points, 504-point k-mesh for the density of states): 95 s on 16 vCPUs (Intel Xeon).", "Together these used 73 vCPU-minutes."]}}